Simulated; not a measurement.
{"formula": "Pd6PtCu5", "space_group": "Cmmm", "property": "optical response and colour of a metal", "method": {"name": "r²SCAN", "program": "dft", "known_error": "In our tests on 21 metals, its reflectance near 633 nm missed the measured one by 4 percentage points in the median, but by 19 to 28 in copper, TiN and AuAl₂, and in an earlier test by 38 in VN."}, "notes": ["The spectrum is that of independent particles, without local fields or spin–orbit coupling. The free electrons' damping isn't calculated, but taken as 0.1 eV. The transitions between bands are smeared by 0.1 eV, and their lifetimes, which would smooth peaks and dips, are left out.", "A reflectance is a flat surface's at normal incidence, and the colour is that of its mirror reflection in daylight. They and ε are means over polarisations. The film is free-standing and has that mean ε, and the sunlight is AM1.5G. The sphere is far smaller than the wavelength, and a value for a range is a mean over photon energy.", "r²SCAN puts the filled d bands of Cu too high, so any transitions from them begin too low, in a true metal by some tenths of an eV.", "The lowest plasmon is taken as the first energy at which ε₁ rises through zero with an ε₂ under 2, or under 5 if that zero is sharp."], "values": {"unscreened_plasma_energy_of_free_electrons_eV": 4.82, "least_unscreened_plasma_energy_over_polarisations_eV": 4.31, "polarisation_of_plasmon_and_onset": "along a", "lowest_plasmon_eV": null, "interband_onset_eV": null, "reflectance_percent": {"450 nm": 57, "550 nm": 64, "633 nm": 68, "650 nm": 69}, "permittivity_at_633_nm": {"ε1": -13, "ε2": 18}, "interband_ε2": {"0.5 eV": 102, "0.75 eV": 52, "1 eV": 40, "1.25 eV": 32, "1.5 eV": 26, "2 eV": 17, "3 eV": 10, "5 eV": 6.0}, "plasmonic_quality_−ε1/ε2_at_633_nm": 0.71, "colour_CIELAB": {"L*": 84, "a*": 0, "b*": 6, "C*": 6}, "sunlight_absorbed_by_an_opaque_piece_percent": 30, "daylight_through_a_10_nm_film_percent": 26, "width_of_hyperbolic_range_eV": 0.0, "absorption_of_a_small_sphere_in_water_um2_per_um3": {"400 to 700 nm": 19, "700 to 1350 nm": 3.8}, "mean_interband_ε2_from_800_to_2500_nm": 45}, "structure": {"cell": {"a": 3.851, "b": 11.628, "c": 7.295}, "sites": [["Pd", "4k", 0, 0, 0.2598], ["Pd", "8n", 0, 0.3316, 0.2562], ["Pt", "2b", 0.5, 0, 0], ["Cu", "2c", 0.5, 0, 0.5], ["Cu", "4i", 0, 0.1665, 0], ["Cu", "4j", 0, 0.1671, 0.5]], "relaxed_in": "r²SCAN", "starting_structure": "a calculated one from the Alexandria database"}, "ground_state": {"method": "r²SCAN", "program": "dft", "energy_above_hull_meV_per_atom": 22, "magnetic_order": "none"}, "notes_on_the_results": {"notes": ["The free electrons' plasma energy is 4.82 eV (5.2 along a, 4.9 along b and 4.3 along c). The plasmon is given for light polarised along a, where the crystal conducts best. That polarisation's ε₁ first rises through zero at 7.57 eV, but with an ε₂ of 2.5 that is too damped to count as a plasmon. With such a loss a zero counts only if its width is under a fifth of its energy, and this one's width is 4.63 eV. That polarisation has no plasmon up to 24 eV.", "For light polarised along a, the ε₂ of the transitions between bands is already over 1 at 0.3 eV, the lowest energy that is looked at, so no onset is given.", "At 633 nm, depending on the polarisation, it reflects 70% along a, 67% along b and 68% along c, a contrast of 2 points by the unrounded values.", "The absorption of a small sphere of it in water has no strong, clear peak between 0.5 and 5 eV, but rises to 81 μm² per μm³ by 5 eV. The sphere's plasmon needs ε₁ near −3.5 and a small ε₂.", "From 7.51 eV to 7.56 eV, ε₁ is negative for one polarisation and positive for another. But to count as hyperbolic it has to be larger in size than ε₂ in both, and no such range is 0.05 eV wide. Within that stretch it comes nearest at 7.53 eV, where ε is −0.04 + 2.5i along a, −0.02 + 2.6i along b and 0.03 + 2.4i along c."]}, "run_times": {"this_property": ["r²SCAN single point with independent-particle optics (12 atoms, 400 k-points, 200 bands, k·p interpolation between the k-points): 9.2 min on 4 vCPUs (Intel Xeon)."]}}